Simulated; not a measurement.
{"material": "ZrGa on 3C-SiC(001)", "family": "contacts to silicon carbide", "design": {"semiconductor": "3C-SiC", "face": "(001)", "contact": "ZrGa"}, "name": "ZrGa on 3C-SiC(001)", "semiconductor": "3C-SiC", "semiconductor_face": "(001)", "contact": "ZrGa", "contact_structure": "relaxed from COD 1522708", "contact_space_group": "I4_1/amd", "spin": "none, so any magnetic order is left out", "terminating_element": null, "segregated_element": null, "method": "Periodic cells of alternating semiconductor and contact, each with two interfaces and its own orientation of the contact, which takes the strain. The learned potential PET-MAD chose each cell's endings and arrangement. Our DFT code then relaxed all but the semiconductor's middle in r²SCAN (PAW, 480 eV). A barrier joins r²SCAN's Fermi level to the bulk's HSE06 band edges through the electrostatic potential in that middle, with spin–orbit coupling in the valence edge. It and the interface energy are means of the cell's two interfaces. The interface energy is against the bulk semiconductor and the strained contact, whose strain energy is the learned potential's, at the chemical potentials given, which are in the middle of any range that is left free, and against the pure element for any added atoms. That with no reservoir has each cell at the potentials that favour it least, of those that the two crystals allow. A relaxation has settled once its forces are under 0.12 eV/Å and the next step promises under 0.03 eV, or once they are under 0.35 eV/Å and two steps have gained under 0.03 eV.", "check_against_measurements": {"summary": "This method failed its comparison with measurements on such contacts. Against 8 published barriers of cleanly laid or reacted contacts on bare 6H-SiC, it was 0.39 eV off (root mean square), and 0.18 eV too high on average. Seven more, on oxygen-covered 3C-SiC, were 0.71 eV too low. Over all 15, the difference between two contacts was 0.51 eV off, which is worse than the 0.41 eV of predicting none, and had the right sign in only 12 of 23 pairs that differ by 0.2 eV or more. Most compounds, and interface energies, are unchecked. The calculated gaps are 0.11 to 0.14 eV under the measured ones in Hara's thesis (Kyoto University). So these values are this method's, and aren't known to be a real contact's.", "properties": {}}, "notes": ["with one cell, the barrier is that of the arrangement found, and another search could give a different one", "every interface is clean and at 0 K; the search lets the outer 3 to 4 Å of each crystal mix, which for a reactive metal can take up most or all of the contact, as that may be only 11 Å thick", "the search is short and can miss the lowest arrangement, and the barriers have no image lowering or band bending", "the k-mesh is shifted to leave out the zone's centre, so states at a band's very edge aren't sampled; a negative barrier means that the Fermi level lies in the band, and its size is rough", "VASP supplied the band edges' small steps from the k-mesh to the true extrema, and the spin–orbit shift"], "electron_barrier_eV": 0.52, "hole_barrier_eV": 1.7, "hse06_band_gap_eV": 2.22, "interface_energy_J_per_m2": 2.17, "interface_energy_with_no_reservoir_J_per_m2": 2.47, "values_are": "means over the cells", "cells_without_a_result": 0, "barrier_standard_error_eV": 0.27, "barrier_standard_error_is": "from the 0.27 eV by which such a contact's cells usually scatter", "chemical_potentials_against_the_elements_eV": {"Si": -0.36, "C": -0.36, "Zr": -0.73, "Ga": -0.73}, "cells": [{"contact_face": "(001)", "contact_strains_percent": [0.5, 0.5], "area_angstrom2": 75.8, "formula": "C80Ga30Si88Zr30", "electron_barrier_eV": 0.52, "hole_barrier_eV": 1.7, "interface_energy_J_per_m2": 2.17, "k_mesh": [4, 4, 1], "largest_force_eV_per_angstrom": 0.063, "relaxation_settled": true, "thickest_mixed_layer_angstrom": 0.0, "contact_atoms": 60, "contact_atoms_over_3.6_angstrom_from_the_semiconductors": 40, "structure_from_the_learned_potential": {"lattice_angstrom": [[6.157, 6.157, 0.0], [-6.157, 6.157, 0.0], [-1.339, -3.872, 39.38]], "species": ["Zr", "Zr", "Zr", "Zr", "Zr", "Zr", "Zr", "Zr", "Zr", "Zr", "Ga", "Ga", "Ga", "Ga", "Ga", "Si", "Si", "Si", "Si", "Si", "Si", "Si", "Si", "C", "C", "C", "C", "C", "C", "C", "C", "Si", "Si", "Si", "Si", "Si", "Si", "Si", "Si", "C", "C", "C", "C", "C", "C", "C", "C", "Si", "Si", "Si", "Si", "Si", "Si", "Si", "Si", "C", "C", "C", "C", "C", "C", "C", "C", "Si", "Si", "Si", "Si", "Si", "Si", "Si", "Si", "C", "C", "C", "C", "C", "C", "C", "C", "Si", "Si", "Si", "Si", "Si", "Si", "Si", "Si", "C", "C", "C", "C", "C", "C", "C", "C", "Si", "Si", "Si", "Si", "Si", "Si", "Si", "Si", "C", "C", "C", "C", "C", "C", "C", "C", "Si", "Si", "Si", "Si", "Si", "Si", "Si", "Si", "C", "C", "C", "C", "C", "C", "C", "C", "Si", "Si", "Si", "Si", "Si", "Si", "Si", "Si", "C", "C", "C", "C", "C", "C", "C", "C", "Si", "Si", "Si", "Si", "Si", "Si", "Si", "Si", "C", "C", "C", "C", "C", "C", "C", "C", "Si", "Si", "Si", "Si", "Si", "Si", "Si", "Si", "C", "C", "C", "C", "C", "C", "C", "C", "Si", "Si", "Si", "Si", "Si", "Si", "Si", "Si", "Ga", "Ga", "Ga", "Ga", "Ga", "Zr", "Zr", "Zr", "Zr", "Zr", "Zr", "Zr", "Zr", "Zr", "Zr", "Ga", "Ga", "Ga", "Ga", "Ga", "Ga", "Ga", "Ga", "Ga", "Ga", "Zr", "Zr", "Zr", "Zr", "Zr", "Zr", "Zr", "Zr", "Zr", "Zr", "Ga", "Ga", "Ga", "Ga", "Ga", "Ga", "Ga", "Ga", "Ga", "Ga"], "cartesian_positions_angstrom": [[-1.4, 10.788, -15.166], [1.066, 5.868, -15.156], [2.297, 9.574, -15.061], [-2.626, 7.095, -15.048], [-0.158, 2.172, -15.039], [-1.272, 4.648, -12.969], [2.25, 3.386, -12.957], [-5.14, 5.793, -12.935], [3.512, 7.24, -12.894], [-0.165, 8.245, -12.85], [4.623, 4.648, -12.56], [1.218, 5.858, -12.473], [2.378, 9.695, -12.276], [-2.703, 7.085, -12.266], [-0.157, 2.074, -12.229], [1.531, 7.7, -10.459], [-4.582, 7.663, -10.453], [1.114, 4.619, -10.37], [4.445, 7.707, -10.338], [-1.314, 7.71, -10.334], [1.252, 10.776, -10.282], [-1.377, 4.617, -10.282], [-1.175, 10.791, -10.259], [1.53, 3.062, -9.345], [1.511, 6.155, -9.294], [-4.601, 6.185, -9.266], [1.534, 9.214, -9.249], [-1.518, 9.234, -9.239], [4.632, 6.18, -9.239], [-1.519, 6.186, -9.226], [-1.575, 3.061, -9.224], [3.072, 3.094, -8.218], [3.059, 6.144, -8.203], [-0.01, 3.061, -8.184], [-3.067, 6.177, -8.179], [0.01, 0.029, -8.156], [3.057, 9.239, -8.157], [0.011, 6.169, -8.146], [0.014, 9.22, -8.138], [3.069, 4.615, -7.105], [-3.087, 7.719, -7.1], [0.01, 4.606, -7.091], [3.066, 7.685, -7.088], [-3.083, 4.633, -7.084], [0.008, 10.785, -7.083], [0.008, 1.55, -7.069], [0.003, 7.694, -7.049], [4.613, 4.62, -6.001], [-1.538, 4.618, -5.996], [1.542, 4.614, -5.993], [4.611, 7.695, -5.994], [-1.548, 7.703, -5.989], [-4.613, 7.706, -5.987], [-4.614, 4.626, -5.985], [1.543, 7.692, -5.977], [-1.542, 3.079, -4.905], [-1.542, 6.159, -4.904], [-4.616, 6.164, -4.899], [1.542, 3.082, -4.897], [1.54, 6.151, -4.897], [1.542, 9.239, -4.898], [-1.542, 9.242, -4.903], [4.616, 6.156, -4.905], [0.0, 0.0, -3.81], [0.0, 3.079, -3.81], [-3.079, 3.079, -3.81], [-3.079, 6.157, -3.81], [3.079, 3.079, -3.81], [3.079, 6.157, -3.81], [0.0, 6.157, -3.81], [0.0, 9.236, -3.81], [0.0, 1.539, -2.721], [0.0, 4.618, -2.721], [-3.079, 4.618, -2.721], [-3.079, 7.696, -2.721], [3.079, 4.618, -2.721], [3.079, 7.696, -2.721], [0.0, 7.696, -2.721], [0.0, 10.775, -2.721], [1.539, 10.775, -1.633], [1.539, 1.539, -1.633], [4.618, 7.696, -1.633], [-1.539, 4.618, -1.633], [-1.539, 7.696, -1.633], [4.618, 4.618, -1.633], [1.539, 4.618, -1.633], [1.539, 7.696, -1.633], [-4.618, 6.157, -0.544], [1.539, 3.079, -0.544], [-1.539, 3.079, -0.544], [-1.539, 6.157, -0.544], [-1.539, 9.236, -0.544], [4.618, 6.157, -0.544], [1.539, 6.157, -0.544], [1.539, 9.236, -0.544], [-3.079, 3.079, 0.544], [-3.079, 6.157, 0.544], [0.0, 0.0, 0.544], [0.0, 3.079, 0.544], [0.0, 6.157, 0.544], [0.0, 9.236, 0.544], [3.079, 3.079, 0.544], [3.079, 6.157, 0.544], [-3.079, 4.618, 1.633], [-3.079, 7.696, 1.633], [0.0, 1.539, 1.633], [0.0, 4.618, 1.633], [0.0, 7.696, 1.633], [0.0, 10.775, 1.633], [3.079, 4.618, 1.633], [3.079, 7.696, 1.633], [4.618, 7.696, 2.721], [-1.539, 4.618, 2.721], [-4.618, 4.618, 2.721], [1.539, 1.539, 2.721], [1.539, 4.618, 2.721], [1.539, 7.696, 2.721], [-1.539, 7.696, 2.721], [4.618, 4.618, 2.721], [-1.539, 3.079, 3.81], [-1.539, 6.157, 3.81], [-4.618, 6.157, 3.81], [1.539, 3.079, 3.81], [1.539, 6.157, 3.81], [1.539, 9.236, 3.81], [-1.539, 9.236, 3.81], [4.618, 6.157, 3.81], [-0.002, -0.002, 4.898], [-0.001, 3.078, 4.9], [-3.078, 3.077, 4.9], [-3.077, 6.155, 4.898], [3.08, 3.078, 4.9], [3.08, 6.155, 4.897], [-0.0, 6.156, 4.898], [0.001, 9.235, 4.901], [-0.008, 1.536, 5.986], [3.08, 7.691, 5.986], [0.005, 7.693, 5.988], [-3.076, 7.692, 5.987], [3.083, 4.619, 5.993], [-0.001, 4.619, 5.993], [-3.08, 4.618, 5.993], [-0.002, 10.775, 5.995], [1.533, 1.532, 7.065], [-1.532, 7.689, 7.074], [1.547, 7.687, 7.076], [1.544, 4.623, 7.078], [-4.62, 4.621, 7.084], [4.612, 7.689, 7.082], [-1.541, 4.613, 7.085], [4.619, 4.618, 7.091], [1.534, 3.071, 8.138], [1.545, 9.224, 8.158], [-1.526, 6.157, 8.172], [-1.533, 9.223, 8.172], [-4.634, 6.166, 8.176], [-1.554, 3.063, 8.178], [1.561, 6.161, 8.188], [4.612, 6.161, 8.195], [3.06, 3.058, 9.228], [0.007, 3.061, 9.234], [-3.078, 6.173, 9.242], [0.026, 9.218, 9.247], [0.018, 6.139, 9.266], [3.057, 9.239, 9.272], [6.14, 6.17, 9.294], [3.092, 6.157, 9.309], [-3.099, 4.647, 10.308], [0.023, 4.591, 10.313], [3.073, 4.589, 10.33], [0.019, 10.753, 10.329], [-3.103, 7.693, 10.337], [0.023, 7.67, 10.356], [-0.008, 1.562, 10.384], [3.061, 7.7, 10.436], [-1.526, 10.398, 11.348], [-1.546, 4.457, 11.368], [-1.542, 7.97, 11.371], [1.549, 4.381, 11.419], [-4.608, 4.79, 11.423], [-1.542, 1.965, 11.465], [1.502, 7.644, 11.542], [1.538, 1.53, 11.545], [2.081, 9.378, 13.312], [0.933, 5.761, 13.354], [-2.596, 6.821, 13.36], [-0.286, 1.836, 13.558], [-1.499, 10.753, 13.648], [2.104, 3.22, 13.934], [-5.064, 5.707, 13.984], [-0.353, 8.2, 14.021], [3.393, 6.967, 14.041], [-1.499, 4.315, 14.046], [2.186, 9.373, 16.126], [0.953, 5.685, 16.134], [-2.728, 6.918, 16.145], [-0.272, 1.991, 16.241], [-1.513, 10.613, 16.252], [3.401, 6.926, 16.85], [2.184, 3.226, 16.821], [-5.176, 5.68, 16.835], [-0.272, 8.147, 16.836], [-1.508, 4.458, 16.849], [2.784, 5.074, 18.488], [-4.571, 7.534, 18.491], [0.36, 9.994, 18.489], [-0.892, 6.304, 18.482], [-2.136, 2.612, 18.495], [5.27, 6.302, 19.144], [-2.118, 8.771, 19.15], [-3.347, 5.074, 19.16], [1.565, 7.532, 19.159], [0.335, 3.836, 19.158], [-2.116, 2.602, 21.312], [2.798, 5.079, 21.305], [-4.583, 7.537, 21.318], [0.344, 9.991, 21.31], [-0.895, 6.309, 21.313], [1.572, 7.536, 21.983], [0.342, 3.856, 21.978], [5.264, 6.29, 21.964], [-2.118, 8.788, 21.973], [-3.353, 5.054, 21.975], [3.419, 6.918, 23.612], [2.197, 3.252, 23.63], [-5.206, 5.671, 23.612], [-0.271, 8.156, 23.628], [-1.507, 4.456, 23.644]]}, "structure_relaxed_in_r2scan": {"lattice_angstrom": [[6.157, 6.157, 0.0], [-6.157, 6.157, 0.0], [-1.398, -3.864, 39.295]], "species": ["Zr", "Zr", "Zr", "Zr", "Zr", "Zr", "Zr", "Zr", "Zr", "Zr", "Ga", "Ga", "Ga", "Ga", "Ga", "Si", "Si", "Si", "Si", "Si", "Si", "Si", "Si", "C", "C", "C", "C", "C", "C", "C", "C", "Si", "Si", "Si", "Si", "Si", "Si", "Si", "Si", "C", "C", "C", "C", "C", "C", "C", "C", "Si", "Si", "Si", "Si", "Si", "Si", "Si", "Si", "C", "C", "C", "C", "C", "C", "C", "C", "Si", "Si", "Si", "Si", "Si", "Si", "Si", "Si", "C", "C", "C", "C", "C", "C", "C", "C", "Si", "Si", "Si", "Si", "Si", "Si", "Si", "Si", "C", "C", "C", "C", "C", "C", "C", "C", "Si", "Si", "Si", "Si", "Si", "Si", "Si", "Si", "C", "C", "C", "C", "C", "C", "C", "C", "Si", "Si", "Si", "Si", "Si", "Si", "Si", "Si", "C", "C", "C", "C", "C", "C", "C", "C", "Si", "Si", "Si", "Si", "Si", "Si", "Si", "Si", "C", "C", "C", "C", "C", "C", "C", "C", "Si", "Si", "Si", "Si", "Si", "Si", "Si", "Si", "C", "C", "C", "C", "C", "C", "C", "C", "Si", "Si", "Si", "Si", "Si", "Si", "Si", "Si", "C", "C", "C", "C", "C", "C", "C", "C", "Si", "Si", "Si", "Si", "Si", "Si", "Si", "Si", "Ga", "Ga", "Ga", "Ga", "Ga", "Zr", "Zr", "Zr", "Zr", "Zr", "Zr", "Zr", "Zr", "Zr", "Zr", "Ga", "Ga", "Ga", "Ga", "Ga", "Ga", "Ga", "Ga", "Ga", "Ga", "Zr", "Zr", "Zr", "Zr", "Zr", "Zr", "Zr", "Zr", "Zr", "Zr", "Ga", "Ga", "Ga", "Ga", "Ga", "Ga", "Ga", "Ga", "Ga", "Ga"], "cartesian_positions_angstrom": [[-1.342, 10.771, -15.132], [1.109, 5.848, -15.165], [2.344, 9.546, -15.038], [-2.566, 7.058, -15.059], [-0.121, 2.149, -15.043], [-1.114, 4.627, -12.927], [2.29, 3.301, -12.919], [-5.156, 5.869, -12.924], [3.548, 7.264, -12.88], [-0.078, 8.208, -12.8], [4.633, 4.623, -12.528], [1.312, 5.815, -12.506], [2.486, 9.838, -12.264], [-2.603, 7.02, -12.285], [-0.155, 2.097, -12.205], [1.536, 7.693, -10.442], [-4.548, 7.668, -10.437], [1.124, 4.622, -10.395], [4.405, 7.703, -10.323], [-1.302, 7.713, -10.329], [1.221, 10.76, -10.274], [-1.398, 4.609, -10.292], [-1.214, 10.782, -10.237], [1.532, 3.065, -9.342], [1.502, 6.15, -9.291], [-4.606, 6.177, -9.273], [1.536, 9.205, -9.241], [-1.523, 9.222, -9.225], [4.622, 6.18, -9.228], [-1.523, 6.178, -9.226], [-1.572, 3.064, -9.214], [3.071, 3.09, -8.203], [3.05, 6.139, -8.196], [-0.011, 3.054, -8.178], [-3.068, 6.174, -8.178], [0.005, 0.03, -8.155], [3.058, 9.24, -8.15], [0.006, 6.162, -8.142], [0.01, 9.213, -8.13], [3.068, 4.613, -7.095], [-3.091, 7.711, -7.092], [0.01, 4.602, -7.086], [3.06, 7.684, -7.085], [-3.084, 4.632, -7.08], [0.009, 10.782, -7.081], [0.007, 1.546, -7.062], [0.001, 7.688, -7.044], [4.613, 4.619, -6.0], [-1.538, 4.616, -5.995], [1.541, 4.612, -5.989], [4.606, 7.694, -5.993], [-1.55, 7.7, -5.988], [-4.614, 7.702, -5.984], [-4.616, 4.625, -5.984], [1.541, 7.691, -5.975], [-1.543, 3.078, -4.904], [-1.542, 6.156, -4.902], [-4.617, 6.162, -4.896], [1.541, 3.079, -4.895], [1.54, 6.151, -4.895], [1.541, 9.238, -4.897], [-1.542, 9.239, -4.902], [4.616, 6.155, -4.904], [0.0, 0.0, -3.81], [0.0, 3.079, -3.81], [-3.079, 3.079, -3.81], [-3.079, 6.157, -3.81], [3.079, 3.079, -3.81], [3.079, 6.157, -3.81], [0.0, 6.157, -3.81], [0.0, 9.236, -3.81], [0.0, 1.539, -2.721], [0.0, 4.618, -2.721], [-3.079, 4.618, -2.721], [-3.079, 7.696, -2.721], [3.079, 4.618, -2.721], [3.079, 7.696, -2.721], [0.0, 7.696, -2.721], [0.0, 10.775, -2.721], [1.539, 10.775, -1.633], [1.539, 1.539, -1.633], [4.618, 7.696, -1.633], [-1.539, 4.618, -1.633], [-1.539, 7.696, -1.633], [4.618, 4.618, -1.633], [1.539, 4.618, -1.633], [1.539, 7.696, -1.633], [-4.618, 6.157, -0.544], [1.539, 3.079, -0.544], [-1.539, 3.079, -0.544], [-1.539, 6.157, -0.544], [-1.539, 9.236, -0.544], [4.618, 6.157, -0.544], [1.539, 6.157, -0.544], [1.539, 9.236, -0.544], [-3.079, 3.079, 0.544], [-3.079, 6.157, 0.544], [0.0, 0.0, 0.544], [0.0, 3.079, 0.544], [0.0, 6.157, 0.544], [0.0, 9.236, 0.544], [3.079, 3.079, 0.544], [3.079, 6.157, 0.544], [-3.079, 4.618, 1.633], [-3.079, 7.696, 1.633], [0.0, 1.539, 1.633], [0.0, 4.618, 1.633], [0.0, 7.696, 1.633], [0.0, 10.775, 1.633], [3.079, 4.618, 1.633], [3.079, 7.696, 1.633], [4.618, 7.696, 2.721], [-1.539, 4.618, 2.721], [-4.618, 4.618, 2.721], [1.539, 1.539, 2.721], [1.539, 4.618, 2.721], [1.539, 7.696, 2.721], [-1.539, 7.696, 2.721], [4.618, 4.618, 2.721], [-1.539, 3.079, 3.81], [-1.539, 6.157, 3.81], [-4.618, 6.157, 3.81], [1.539, 3.079, 3.81], [1.539, 6.157, 3.81], [1.539, 9.236, 3.81], [-1.539, 9.236, 3.81], [4.618, 6.157, 3.81], [-0.002, 0.001, 4.899], [-0.001, 3.081, 4.901], [-3.078, 3.081, 4.901], [-3.077, 6.158, 4.899], [3.08, 3.08, 4.902], [3.081, 6.158, 4.898], [-0.001, 6.159, 4.899], [0.001, 9.238, 4.902], [-0.007, 1.54, 5.985], [3.081, 7.696, 5.984], [0.006, 7.696, 5.987], [-3.075, 7.695, 5.988], [3.084, 4.622, 5.993], [-0.0, 4.623, 5.993], [-3.078, 4.623, 5.995], [-0.001, 10.779, 5.995], [1.534, 1.539, 7.066], [-1.531, 7.695, 7.075], [1.547, 7.693, 7.074], [1.544, 4.63, 7.079], [-4.62, 4.63, 7.085], [4.612, 7.697, 7.081], [-1.54, 4.619, 7.087], [4.62, 4.623, 7.092], [1.533, 3.079, 8.135], [1.547, 9.229, 8.154], [-1.524, 6.164, 8.172], [-1.53, 9.227, 8.174], [-4.629, 6.177, 8.176], [-1.553, 3.07, 8.179], [1.556, 6.172, 8.184], [4.615, 6.17, 8.187], [3.057, 3.069, 9.223], [0.008, 3.074, 9.235], [-3.073, 6.178, 9.243], [0.032, 9.232, 9.248], [0.019, 6.147, 9.271], [3.055, 9.247, 9.271], [6.141, 6.186, 9.288], [3.092, 6.166, 9.296], [-3.092, 4.651, 10.308], [0.023, 4.602, 10.319], [3.068, 4.603, 10.318], [0.025, 10.772, 10.322], [-3.106, 7.7, 10.335], [0.024, 7.686, 10.366], [-0.005, 1.577, 10.383], [3.068, 7.704, 10.435], [-1.53, 10.45, 11.331], [-1.546, 4.476, 11.385], [-1.551, 8.014, 11.367], [1.559, 4.383, 11.423], [-4.61, 4.834, 11.418], [-1.531, 1.954, 11.49], [1.515, 7.622, 11.531], [1.538, 1.54, 11.535], [2.107, 9.394, 13.3], [0.878, 5.686, 13.382], [-2.467, 6.754, 13.359], [-0.328, 1.773, 13.601], [-1.52, 10.764, 13.623], [2.066, 3.162, 13.892], [-5.034, 5.692, 13.977], [-0.278, 8.235, 14.021], [3.315, 6.952, 14.018], [-1.517, 4.201, 14.021], [2.17, 9.364, 16.142], [0.921, 5.656, 16.158], [-2.749, 6.899, 16.131], [-0.29, 1.976, 16.262], [-1.522, 10.587, 16.228], [3.384, 6.9, 16.828], [2.172, 3.21, 16.796], [-5.193, 5.661, 16.824], [-0.29, 8.126, 16.825], [-1.537, 4.447, 16.85], [2.771, 5.062, 18.456], [-4.579, 7.517, 18.467], [0.346, 9.969, 18.462], [-0.912, 6.29, 18.461], [-2.158, 2.594, 18.477], [5.255, 6.283, 19.094], [-2.13, 8.756, 19.103], [-3.374, 5.057, 19.122], [1.549, 7.513, 19.114], [0.331, 3.824, 19.102], [-2.134, 2.6, 21.299], [2.792, 5.062, 21.272], [-4.592, 7.525, 21.292], [0.336, 9.975, 21.279], [-0.908, 6.296, 21.291], [1.556, 7.518, 21.94], [0.333, 3.85, 21.927], [5.256, 6.272, 21.915], [-2.122, 8.778, 21.923], [-3.37, 5.042, 21.938], [3.4, 6.891, 23.544], [2.186, 3.236, 23.568], [-5.21, 5.657, 23.567], [-0.28, 8.143, 23.569], [-1.52, 4.445, 23.595]]}}], "notes_on_the_results": {"notes": ["the search could add or remove atoms at the chemical potentials given, as if from a reservoir, and the interface energy includes what that gained; had the two crystals been their only source, with pure elements left over, the same cells would give 2.47 J/m², or less if those elements reacted in turn"]}, "run_times": ["structure search with the learned potential PET-MAD (228 atoms): 939 s on 16 vCPUs (Intel Xeon).", "r²SCAN relaxation in our DFT code (228 atoms): 325 s on 16 vCPUs (Intel Xeon).", "r²SCAN single point in our DFT code (228 atoms): 2,955 s on 16 vCPUs (Intel Xeon)."]}